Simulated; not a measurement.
{"formula": "C14H10ClN3S", "space_group": "P-1", "property": "band gap", "method": {"name": "HSE06, without phonons or spin–orbit coupling, but for the values that name the coupling", "program": "dft", "known_error": "In our tests on crystals of molecules or rare-gas atoms, HSE06's gap was 2 to 4.6 eV narrower than our G₀W₀'s and 3.8 narrower than one measured band gap, though 0.3 above one edge of absorption."}, "notes": ["Coordinates of k are in the reciprocal axes of the conventional cell."], "structure": {"cell": {"a": 6.854, "b": 9.494, "c": 10.653, "alpha": 96.24, "beta": 107.21, "gamma": 94.42}, "sites": [["C", "2i", 0.0354, 0.2441, 0.4845], ["C", "2i", 0.0219, 0.1151, 0.8539], ["C", "2i", 0.0412, 0.6361, 0.3253], ["C", "2i", 0.0737, 0.1381, 0.1743], ["C", "2i", 0.0771, 0.9776, 0.8544], ["C", "2i", 0.0921, 0.7409, 0.4365], ["C", "2i", 0.1378, 0.4581, 0.7004], ["C", "2i", 0.1662, 0.6171, 0.2361], ["C", "2i", 0.1843, 0.8648, 0.1756], ["C", "2i", 0.2129, 0.3381, 0.5124], ["C", "2i", 0.2627, 0.4465, 0.6193], ["C", "2i", 0.2801, 0.1163, 0.2048], ["C", "2i", 0.3372, 0.9791, 0.2054], ["C", "2i", 0.3385, 0.6582, 0.0937], ["H", "2i", 0.0074, 0.8386, 0.6003], ["H", "2i", 0.0314, 0.2457, 0.1729], ["H", "2i", 0.1393, 0.2056, 0.8789], ["H", "2i", 0.1781, 0.5407, 0.7855], ["H", "2i", 0.2381, 0.9611, 0.8814], ["H", "2i", 0.3095, 0.3271, 0.4485], ["H", "2i", 0.3976, 0.2067, 0.2286], ["H", "2i", 0.3996, 0.5214, 0.6402], ["H", "2i", 0.3905, 0.4408, 0.0726], ["H", "2i", 0.4971, 0.9604, 0.23], ["N", "2i", 0.218, 0.4933, 0.1988], ["N", "2i", 0.2364, 0.7221, 0.1743], ["N", "2i", 0.3211, 0.5204, 0.1114], ["S", "2i", 0.4523, 0.7338, 0.9943], ["Cl", "2i", 0.3252, 0.8486, 0.4859]], "relaxed_in": "r²SCAN+rVV10", "starting_structure": "a measured one from the Crystallography Open Database"}, "values": {"band_gap_eV": 4.05, "gap_type": "direct", "valence_top_at": "zone-boundary point k = (0.5, 0, −0.5)", "conduction_bottom_at": "zone-boundary point k = (0.5, 0, −0.5)", "least_direct_gap_eV": 4.05, "band_gap_with_spin_orbit_eV": 4.05}, "ground_state": {"method": "r²SCAN+rVV10", "program": "dft", "energy_above_hull_meV_per_atom": 279, "band_gap_eV": 3.27, "magnetic_order": "none"}, "notes_on_the_results": {"notes": ["The valence bands are as high at the zone-boundary point k = (0.5, 0, 0), to within 0.01 eV.", "Spin–orbit coupling doesn't change the gap in r²SCAN on this structure, and so is taken not to change HSE06's.", "The remaining notes are on the crystal's structure and ground state.", "Its volume ends 7% smaller than in the measured structure from which it began. The calculation leaves out thermal and zero-point expansion."]}, "run_times": {"this_property": ["HSE06 single point with band energies (58 atoms, 12 k-points, bands at 6 k-points): 19 s on 32 vCPUs (AMD EPYC).", "r²SCAN single point, 2 runs (58 atoms): 7 s (16 k-points) and 23 s (72 k-points) on 16 vCPUs (AMD EPYC).", "r²SCAN single point with band energies, 2 runs (58 atoms, 16 k-points): 17 s (bands at 33 k-points) and 23 s (bands at 77 k-points) on 16 vCPUs (AMD EPYC).", "r²SCAN+SOC single point with band energies (58 atoms, 16 k-points, with a search for the band edges over many further k-points): 29 s on 16 vCPUs (AMD EPYC).", "Together these used 37 vCPU-minutes.", "Of these, the runs added for a study of the band edges with spin–orbit coupling (methods run: r²SCAN, r²SCAN+SOC) used 26 vCPU-minutes.", "A calculation may also rest on runs that weren't added for it."]}}